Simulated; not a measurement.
{"formula": "Ca3C3Br2", "space_group": "Cmcm", "property": "orbital make-up of the electronic states", "method": {"name": "r²SCAN, with Löwdin's projections of the states", "program": "our DFT code", "known_error": "In our tests on 61 crystals, our DFT code and VASP agreed within 0.05 eV on a centre and 1 point on a share nine times in ten, but another choice of orbitals often changes a share by 10 to 60% of itself, and typically moves a centre by 0.1 eV, or by 0.3 for an early metal's d and 0.7 for a metal's p."}, "notes": ["Our DFT code projects the states on free atoms' orbitals, made orthogonal by Löwdin's method, and our own script averages over energy, so counts and shares are approximate.", "A shell's centre is the mean energy of the middle 80% of its filled states, over all its element's atoms, and its marks are the means around their 10% and 90% points. Its count includes its share of the bonds, so a formally empty shell has one too.", "Energies are from the valence-band top, and states are counted down to −17 eV. A shell may have gaps between its marks, so its centre is a mean and needn't be a level. Weight in a distant band can pull a mark far out, and the centre too.", "The shares of the highest filled and the lowest empty state are means over any states that are degenerate with them. Those within 0.3 eV can differ, since a flatter band nearby can outweigh that state.", "The rest of the states lies in shells that aren't named, such as most elements' outer s, or in no orbital, as between the atoms. Most metals' empty p shells aren't projected on, so their neighbours' counts and shares take in part of that weight.", "The empty d shell of Ca is projected on for the shares, and not for the counts.", "The d shell of Ca is wide enough to take in part of the neighbours' states, so its weight in the filled states can be too high.", "These states are calculated without spin–orbit coupling, which would split Br 4p.", "The remaining notes are on the crystal's structure and ground state.", "The gap in r²SCAN is typically 20 to 30% too narrow, by our tests."], "structure": {"cell": {"a": 3.912, "b": 13.906, "c": 11.723}, "sites": [["Ca", "4c", 0, 0.1268, 0.25], ["Ca", "8f", 0, 0.3387, 0.0594], ["C", "4c", 0, 0.7424, 0.25], ["C", "8f", 0, 0.2665, 0.637], ["Br", "4a", 0, 0, 0], ["Br", "4c", 0, 0.4698, 0.25]], "relaxed_in": "r²SCAN", "starting_structure": "a calculated one, made by putting other elements into a structure from the Materials Project or the Crystallography Open Database and relaxing it with the learned potential PET-OMat"}, "values": {"filled_shells": {"C 2p": {"electrons_per_atom": 3.6, "centre_eV": null, "lower_mark_eV": null, "upper_mark_eV": -0.3}, "Br 4p": {"electrons_per_atom": 5.7, "centre_eV": -4.09, "lower_mark_eV": -5.3, "upper_mark_eV": -2.8}}, "shares_within_0.3_eV_of_the_valence_band_top_percent": {"C 2p": 76, "Ca 3d": 21, "Br 4p": 1, "the rest": 2}, "shares_within_0.3_eV_of_the_conduction_band_bottom_percent": {"Ca 3d": 68, "C 2p": 18, "Br 4p": 1, "the rest": 14}, "shares_of_the_highest_filled_state_percent": {"C 2p": 75, "Ca 3d": 22, "Br 4p": 2, "the rest": 1}, "shares_of_the_lowest_empty_state_percent": {"Ca 3d": 71, "C 2p": 13, "the rest": 16}}, "ground_state": {"method": "r²SCAN", "program": "our DFT code", "energy_above_hull_meV_per_atom": 0, "magnetic_order": "none"}, "notes_on_the_results": {"notes": ["Part of C 2p lies far down, among the s bands, which pull its lower mark down to −10.0 eV, and can pull its centre too, which comes out at −3.47 eV, so neither is given as a value."]}, "run_times": {"this_property": ["Our DFT code, r²SCAN single point with density of states, 2 runs (16 atoms, 147 k-points, 1,125-point k-mesh for the density of states): 25 to 40 s each on 16 vCPUs (AMD EPYC).", "Of these, the runs added for the analysis of the shells (methods run: r²SCAN) used 11 vCPU-minutes.", "Of these, the runs added for the analysis of the band edges (methods run: r²SCAN) used 6.7 vCPU-minutes.", "A calculation may also rest on runs that weren't added for it."]}}